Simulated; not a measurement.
{"formula": "CuO", "space_group": "P2/m", "property": "relaxed structure and ground state", "method": {"name": "B3LYP", "program": "dft", "in_general": "The crystal is relaxed with density functional theory in a plane-wave PAW code, using B3LYP, a hybrid functional that was fitted to molecules, with a fifth of exact exchange, with spin. DFT starts from a learned potential's guess (PET-MAD or PET-OMat) where that lies near the starting structure, and from the starting structure too where the guess goes far. A few collinear magnetic orders are tried wherever a moment survives, and the relaxation keeps the starting symmetry unless such an order lowers it. All this is at 0 K, for perfectly ordered crystals, without zero-point energy, spin–orbit coupling, a Hubbard U or long-range dispersion forces. Here r²SCAN relaxes each crystal first and searches its magnetic orders. B3LYP then relaxes it again on a coarser k-mesh, and its energy is corrected to the usual mesh by the change that r²SCAN shows between the two. In HSE06, where we tested it, that leaves an error of about 2 meV per atom in an insulator, and up to 20 in a metal. Where both functionals give a crystal no moments and a gap of over 0.15 eV, and r²SCAN shows that the coarser mesh displaces its structure, that is corrected in the same way."}, "notes": ["The crystal began in space group C2/c with 4 atoms in the primitive cell, and lost some of that symmetry."], "structure": {"cell": {"a": 2.943, "b": 2.935, "c": 5.187, "beta": 92.31}, "sites": [["Cu", "1a", 0, 0, 0], ["Cu", "1h", 0.5, 0.5, 0.5], ["O", "2m", 0.4823, 0, 0.7504]], "relaxed_in": "B3LYP", "starting_structure": "a measured one from the Crystallography Open Database", "before_relaxation": {"space_group": "C2/c", "cell": {"a": 4.684, "b": 3.423, "c": 5.129, "beta": 99.54}, "sites": [["Cu", "4c", 0.25, 0.25, 0], ["O", "4e", 0, 0.0816, 0.25]]}}, "values": {"volume_Å3_per_atom": 11.19, "density_g_per_cm3": 5.9, "formation_energy_eV_per_atom": -0.785, "band_gap_eV": 2.52, "least_direct_gap_eV": 2.78, "magnetic_order": "antiferromagnetic", "net_spin_moment_μB_per_formula_unit": 0.0, "largest_atomic_spin_moment_μB": 0.67}, "measured": ["The calculation began from the structure of COD 7212242 (Volanti et al., CrystEngComm, 2010, doi:10.1039/b922978g)."], "notes_on_the_results": {"notes": ["Relaxed CuO: space group P2/m, 4 atoms in the primitive cell, 11.19 Å³ per atom, 5.90 g/cm³", "Neighbours: Cu1 has 4 O at 1.96 Å and 4 Cu at 2.94 Å [CuO₄ square, angles 83 to 97°]. Cu2 has 4 O at 1.96 Å [CuO₄ square, angles 83 to 97°]. O has 4 Cu at 1.96 Å.", "Formation energy: −0.785 eV per atom, from fcc Cu (space group Fm-3m) and O₂ molecules.", "Magnetism: antiferromagnetic, with no net moment. Spins are opposed in half of the Cu1–Cu1 pairs at 2.94 Å and in half of the Cu2–Cu2 pairs at 2.94 Å. The spins form alternating (1 0 −1) layers, 2.6 Å apart. The moments within atomic spheres, whose radii are about 0.4 of each atom's shortest bond and so grow with it, are Cu1 ±0.67, Cu2 ±0.67, O ±0.15 μB. r²SCAN searched the magnetic orders from 11 collinear starts, and its best with opposed spins was then relaxed in B3LYP, as were parallel spins. In B3LYP it lies 20 meV per Cu below them, give or take 8 on these k-meshes. So that difference isn't given as the energy between orders. In r²SCAN itself, the best order with opposed spins lies 39 meV per Cu below parallel spins.", "r²SCAN had relaxed the crystal to 10.76 Å³ per atom.", "The first relaxation, in r²SCAN, removed the written distortion, so B3LYP was also started from the starting structure. That start ended lower in at least one magnetic order, so its result is given. The two starts' lowest states lie within 4 meV per atom, which on these k-meshes leaves that choice unsure. Each of the two orders that are compared is the lowest, or nearly so, that either start reached.", "Band gap (B3LYP): 2.52 eV, indirect. The least direct gap is 2.78 eV. That is in the zone of the magnetic cell, which is twice as large as the crystal's primitive cell and folds its bands. On this structure r²SCAN's gap is 0.26 eV, and its least direct gap is 0.57 eV."]}, "run_times": {"this_calculation": ["r²SCAN single point, 33 runs: from 4 s (4 atoms, 392 k-points, light settings) to 25 s (8 atoms, 512 k-points, spin-polarised) on 4 vCPUs, summing to 4.6 min.", "r²SCAN single point, 10 runs (spin-polarised): from 4 s (16 atoms, 5×5×5 k-mesh, light settings) to 19 s (4 atoms, 5,488 k-points) on 16 vCPUs, summing to 85 s.", "r²SCAN relaxation, 6 runs (spin-polarised): from 4 s (8 atoms, 200 k-points, 2 steps) to 18 s (4 atoms, 4,608 k-points, 4 steps) on 16 vCPUs (AMD EPYC), summing to 60 s.", "r²SCAN relaxation, 3 runs (4 atoms): from 14 s (384 k-points, spin-polarised, 2 steps) to 41 s (864 k-points, 8 steps) on 4 vCPUs (Intel Xeon), summing to 80 s.", "B3LYP single point, 5 runs (spin-polarised): from 9 s (4 atoms, 240 k-points) to 38 s (8 atoms, 84 k-points) on 16 vCPUs, summing to 89 s.", "PBEsol+U single point, 8 runs (spin-polarised): from 4 s (8 atoms, 32 k-points) to 5 s (4 atoms, 64 k-points) on 4 vCPUs (AMD EPYC), summing to 37 s.", "PBEsol+U search for the lowest filling of the orbitals, 4 runs (spin-polarised, light settings): from 4 s (8 atoms, 32 k-points) to 18 s (4 atoms, 64 k-points) on 4 vCPUs (AMD EPYC), summing to 45 s.", "B3LYP single point, 4 runs (spin-polarised): from 76 s (4 atoms, 240 k-points) to 4.9 min (8 atoms, 120 k-points) on 16 vCPUs (Intel Xeon), summing to 11 min.", "B3LYP relaxation, 6 runs (spin-polarised): from 10 s (4 atoms, 192 k-points, 2 steps) to 65 s (8 atoms, 120 k-points, 9 steps) on 16 vCPUs (AMD EPYC), summing to 3.4 min.", "r²SCAN single point with band energies, 3 runs (8 atoms, 462 k-points, spin-polarised): from 25 s (bands at 15 k-points) to 5.2 min (bands at 683 k-points) on 4 vCPUs (Intel Xeon), summing to 6.3 min.", "B3LYP single point with band energies (8 atoms, 84 k-points, bands at 4 k-points, spin-polarised): 19 s on 16 vCPUs (Intel Xeon).", "Together these used 6.0 vCPU-hours."]}}